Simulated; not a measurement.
{"formula": "Pr5Zr3Ni16As12", "space_group": "P-62m", "property": "relaxed structure and formation energy", "method": {"name": "r²SCAN", "program": "our DFT code", "known_error": "On compounds of trivalent lanthanides with 4f in the core in our tests, it missed measured volumes by 1.5% and five formation enthalpies by 0.1 eV per atom on average. Its competing phases and elements may have used any of our builds. Put on one zero, their energies agreed within 0.13 meV per atom in nine of ten, but about one magnetic run in fifty ended in another state."}, "notes": ["A learned potential took the relaxation's first steps, and DFT finished it. No distortion of lower symmetry was looked for, except any that an order of spins or orbitals brings, so the crystal may be unstable against one.", "The hull is built from a list of measured and predicted phases of these elements, in the same method. Most of those were relaxed by a learned potential and then loosely by DFT, which in a few left the potential's cell as it was.", "The states at the Fermi level are averaged over about 0.1 eV.", "A label such as Pr1 counts that element's sites, in the structure's order.", "Our list of phases has no other structure of this formula, so none was compared.", "Pr is calculated as trivalent, with its 4f electrons held in the core, so their moment and levels are left out. Its PAW file is pslibrary's, regenerated with an added f projector that was set by agreement with VASP.", "Holding 4f in the core leaves false steps in formation energy from one lanthanide to the next. The energy above the hull mostly cancels these steps. A frozen 4f shell overstates the lanthanides' contraction."], "structure": {"cell": {"a": 12.789, "c": 4.009}, "sites": [["Pr", "2c", "1/3", "2/3", 0], ["Pr", "3g", 0.1902, 0, 0.5], ["Zr", "3f", 0.5741, 0, 0], ["Ni", "1a", 0, 0, 0], ["Ni", "3g", 0.7249, 0, 0.5], ["Ni", "6j", 0.1877, 0.808, 0], ["Ni", "6k", 0.1179, 0.488, 0.5], ["As", "3f", 0.3663, 0, 0], ["As", "3f", 0.8196, 0, 0], ["As", "6k", 0.1727, 0.7004, 0.5]], "relaxed_in": "r²SCAN", "before_relaxation": {"source": "a calculated one from the Materials Project", "space_group": "P-62m", "cell": {"a": 12.829, "c": 4.012}, "sites": [["Pr", "2c", "1/3", "2/3", 0], ["Pr", "3g", 0.1874, 0, 0.5], ["Zr", "3f", 0.569, 0, 0], ["Ni", "1a", 0, 0, 0], ["Ni", "3g", 0.7242, 0, 0.5], ["Ni", "6j", 0.1862, 0.8067, 0], ["Ni", "6k", 0.1186, 0.4851, 0.5], ["As", "3f", 0.3632, 0, 0], ["As", "3f", 0.8192, 0, 0], ["As", "6k", 0.1711, 0.697, 0.5]]}}, "values": {"formation_energy_eV_per_atom": -0.879, "energy_above_hull_meV_per_atom": 0, "band_gap_eV": 0.0, "states_at_fermi_level_per_eV_per_atom": 0.5, "unenhanced_sommerfeld_coefficient_mJ_per_K2_per_mol_of_atoms": 1.18, "density_g_per_cm3": 8.24, "volume_Å3_per_atom": 15.77, "magnetic_order_without_4f_moments": "none", "dimensions_of_bonding": 3, "is_polar": false, "nearest_neighbours_Å": {"Ni–As": 2.31, "Zr–As": 2.66, "Pr–As": 3.02}, "neighbours": {"Pr1": "6 As at 3.05 Å, 9 Ni (3 at 3.18 and 6 at 3.25 Å) and 3 Zr at 3.81 Å [PrAs₆ trigonal prism; 3 more As at 4.07 Å]", "Pr2": "6 As (2 at 3.02 and 4 at 3.11 Å) and 10 Ni at 3.12 to 3.32 Å [PrAs₆ trigonal prism; 2 more As at 3.73 Å]", "Zr": "6 As (1 at 2.66, 4 at 2.82 and 1 at 3.14 Å), 8 Ni (2 at 2.74, 2 at 2.78 and 4 at 3.03 Å) and 2 Pr at 3.81 Å [ZrAs₆ octahedron, uneven bonds, angles 80 to 100°]", "Ni1": "3 As at 2.31 Å and 6 Pr at 3.15 Å [NiAs₃ trigonal plane]", "Ni2": "4 As (2 at 2.34 and 2 at 2.38 Å), 2 Zr at 2.78 Å, 4 Ni at 2.89 Å and 2 Pr at 3.12 Å [NiAs₄ tetrahedron, angles 107 to 118°]", "Ni3": "4 As (1 at 2.37, 2 at 2.38 and 1 at 2.48 Å), 1 Zr at 2.74 Å, 4 Ni (2 at 2.85 and 2 at 2.89 Å) and 3 Pr (2 at 3.16 and 1 at 3.18 Å) [NiAs₄ tetrahedron, angles 104 to 114°]", "Ni4": "4 As (1 at 2.43, 1 at 2.44 and 2 at 2.52 Å), 3 Ni (1 at 2.61 and 2 at 2.85 Å), 2 Zr at 3.03 Å and 3 Pr (2 at 3.25 and 1 at 3.32 Å) [NiAs₄ tetrahedron, angles 105 to 116°]", "As1": "6 Ni (2 at 2.37 and 4 at 2.52 Å), 1 Zr at 2.66 Å and 2 Pr at 3.02 Å", "As2": "5 Ni (1 at 2.31, 2 at 2.34 and 2 at 2.48 Å), 4 Pr at 3.11 Å and 1 Zr at 3.14 Å", "As3": "5 Ni (3 at 2.38, 1 at 2.43 and 1 at 2.44 Å), 2 Zr at 2.82 Å and 2 Pr at 3.05 Å"}, "lowest_mixture_of_other_formulas": [{"formula": "Zr3Ni7As4", "space_group": "C2/m", "share_of_atoms": 0.389, "formation_energy_eV_per_atom": -0.725, "structure_is_by_analogy": true}, {"formula": "PrNi5As3", "space_group": "Cmcm", "share_of_atoms": 0.375, "formation_energy_eV_per_atom": -0.603, "structure_is_from": "Alexandria"}, {"formula": "PrAs", "space_group": "Fm-3m", "share_of_atoms": 0.194, "formation_energy_eV_per_atom": -1.77, "structure_is_from": "the Materials Project"}, {"formula": "Ni", "share_of_atoms": 0.042}], "energy_above_that_mixture_meV_per_atom": -27}, "notes_on_the_results": {"notes": ["Through its 6 As, Pr1 shares faces with 2 Pr, edges with 3 Zr and 9 Ni, and corners with 6 Zr and 12 Ni. Through its 6 As, Pr2 shares faces with 2 Pr, edges with 2 Pr and 10 Ni, and corners with 4 Pr (Pr–As–Pr 139°), 6 Zr and 12 Ni. Through its 6 As, Zr shares faces with 4 Ni, edges with 2 Pr, 2 Zr and 4 Ni, and corners with 10 Pr and 11 Ni. Through its 3 to 4 As, each Ni shares faces with 0 to 2 Zr, edges with 2 to 6 Pr, 0 to 2 Zr and 0 to 4 Ni, and corners with 0 to 8 Pr, 0 to 3 Zr and 8 to 12 Ni (Ni–As–Ni 105 to 143°).", "The formation energy is relative to double hcp Pr, ω-Zr (lower in r²SCAN than its usual form), ferromagnetic fcc Ni and black As (not its usual form).", "The relaxed crystal is itself among the listed phases, one from the Materials Project, and the Materials Project or the COD lists a sample in its space group.", "No lower state came from starting with parallel or opposed spins."]}, "run_times": {"relaxation_and_ground_state": ["The learned potential PET-OMat, first guess at the structure, which DFT may not use (36 atoms): 9 s on 4 vCPUs (AMD EPYC).", "Our DFT code, r²SCAN single point (36 atoms, 24 k-points, spin-polarised): 3.0 min on 4 vCPUs (Intel Xeon).", "Our DFT code, r²SCAN single point, 13 runs: from 12 s (36 atoms, 81 k-points, light settings) to 4.8 min (72 atoms, 45 k-points, spin-polarised, light settings) on 16 vCPUs, summing to 19 min.", "Our DFT code, r²SCAN relaxation (36 atoms, 81 k-points, 5 steps): 2.1 min on 16 vCPUs (Intel Xeon).", "Our DFT code, r²SCAN single point with band energies (36 atoms, 90 k-points, bands at 66 k-points): 2.3 min on 16 vCPUs (Intel Xeon).", "Together these used 6.6 vCPU-hours."]}}